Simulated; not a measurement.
{"formula": "Sc2Mg2Hf3", "space_group": "Cmmm", "property": "Bader charges", "method": {"name": "r²SCAN, with Bader's analysis of the density", "program": "our DFT code", "known_error": "In our tests on over 100 crystals, our DFT code's and VASP's mean charges of an element differed by 0.01 e in the median, and by about 0.3 e at most, in perchlorates, where our DFT code's match a calculation with all the electrons."}, "notes": ["Sites are numbered by element in the order of the structure's list, and are given only where an element's atoms differ by 0.05 e or more.", "A Bader charge is not an oxidation state: in a salt it's usually smaller, and in an alloy it also counts how the atoms share the space.", "Our own script averages the atoms' charges, and gives any maximum of the density on a bond between two like atoms of a non-metal or metalloid to those atoms.", "Electrons between the atoms, as in an electride, count as an atom's unless the density has a maximum there.", "The values leave out spin–orbit coupling."], "values": {"mean_charges_e": {"Sc": 1.01, "Mg": -0.35, "Hf": -0.44}, "charges_of_unlike_sites_e": {"Hf1": 0.14, "Hf2": -0.73}, "mean_basin_volumes_Å3": {"Sc": 16.2, "Mg": 27.8, "Hf": 25.7}}, "structure": {"cell": {"a": 3.12, "b": 34.171, "c": 3.094}, "sites": [["Sc", "4i", 0, 0.1359, 0], ["Mg", "4j", 0, 0.2908, 0.5], ["Hf", "2a", 0, 0, 0], ["Hf", "4j", 0, 0.4341, 0.5]], "relaxed_in": "r²SCAN", "starting_structure": "a calculated one from the Alexandria database"}, "ground_state": {"method": "r²SCAN", "program": "our DFT code", "energy_above_hull_meV_per_atom": 84, "magnetic_order": "none", "kind_of_order_is_decided_in_this_method": false}, "run_times": {"this_property": ["Our DFT code, r²SCAN single point with Bader charges (7 atoms, 484 k-points): 61 s on 4 vCPUs (Intel Xeon)."]}}